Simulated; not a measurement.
{"film": "NbSi2", "face": "NbSi₂(10-12)", "precursor": "NbBr5", "co_reactants": ["Si2Cl6", "H2"], "about": "A calculated cycle of thermal atomic layer deposition (ALD), in growth on one face of the film itself, so it says nothing of nucleation on another material. Its values are calculated, and use a measurement only where they say so. The precursor and the process may never have been tried, and volatility wasn't calculated. * marks an adsorbed species, (g) a gas and (s) a solid. Formulas show which atoms are joined, and no multiple bonds.", "caveat": "In rev-vdW-DF2's tests of this slab with Cl, CO and an adatom, a finer k-mesh than the energies' moved an energy of adsorption by up to 0.006 eV (0.5%), a wider cell (where the site was the same) by 0.01 eV (1.0%), and more held layers by 0.03 eV (2.5%), where the percentages are of those energies' mean size.", "series": ["Thermal ALD on NbSi₂(10-12) with Si2Cl6 and then H2, in which the metal's precursor changes", "Thermal ALD on NbSi₂(10-12) from NbBr5, in which the co-reactant changes", "Thermal ALD from NbBr5 and Si2Cl6 and then H2, in which the film or its face changes"], "conditions": "NbBr5 at 10 Pa for 2 s, then Si2Cl6 at 100 Pa for 10 s, then H2 at 100 Pa for 10 s, each followed by 5 s in vacuum.", "method": {"slab": "The slab was cut from the crystal at rev-vdW-DF2's lattice (a = 4.810, c = 6.607 Å), and is 7.6 Å thick, with its lowest 52% of atoms held and Si outermost. In rev-vdW-DF2 it had the lowest surface energy, by only 1 to 3%, of 24 endings of 6 low-index faces that aren't polar, each in its smallest cell, at chemical potentials midway between those of the film's equilibria with its two neighbouring solids.", "dft": "Plane-wave PAW DFT in our DFT code. Each adsorbed fragment and each step was calculated alone on a slab about 11 to 14 Å wide. Learned potentials proposed poses and paths, and rev-vdW-DF2 gave the structures and the adsorbates' harmonic vibrations. r²SCAN+rVV10, optB88-vdW and RPBE are single points on those. optB88-vdW is close kin to rev-vdW-DF2, so their agreement shows little. RPBE has no dispersion, and can leave a molecule unbound on those structures, which acts as a false barrier to its landing, so its kinetics means little for bulky precursors.", "network": "The steps were listed by rule: the loss of each ligand, the scissions of small fragments, chosen transfers of H and of ligands, and the ways to volatile products. A step outside that list may be faster. A metal complex or silane that any of our cycles doses is taken only in the pose in which it lands, even where a step makes it on the face. Some have a form that is lower by 0.2 to about 2 eV, so such a step can be far too slow.", "rates": "Harmonic transition-state theory, on the adsorbates' own modes less a saddle's lowest, with those under 50 cm⁻¹ raised to that, and ideal gases with their full entropy. There's no tunnelling, and equivalent paths count once. Diffusion and a molecule's landing in its adsorbed state are assumed to have no barrier. An atom joins or leaves a solid, with no barrier, as a bare adatom. On a flat face a lone one usually lies well above the solid, so the last ligand may leave more easily at a real step or island. A metal atom can also do so with one of the face's O, as at a kink, and in a further run with one halogen. Either can give etching, which may or may not be real. Where DFT's layers of a compound film's own elements, or of Al or Zn, gather into islands, atoms also pass straight between those and the solids, which can speed etching as well as growth, though a step's values are a lone adatom's. Other atoms first have to leave theirs.", "simulation": "Our own mean-field rate equations, with 15 sites a nm² and nothing fitted to measurements, ran from the clean face for up to 100 cycles. Residues can go on building up for thousands, so even a growth that isn't marked as still changing may later fall, or stop. By-products never return, one with a metal, Si or B but no C or H leaves no faster than its vapour pressure in that functional allows (where it isn't also a reactant, and the calculated solids and 100 Pa of O2 can make it up; RPBE's is often many powers of ten above the others', and can give false etching), and the face keeps its structure. In a cycle, residues stay on top and block the face, and a solid that their chemical potentials favour is only noted. The precursor was also run by itself, on the steps that all its cycles on this face share, and once more with its metal's carbides, nitrides, oxides and phosphides free to grow and one atomic layer of the film within reach. Any carbon of its own can also become graphite, with no barrier, in a third such run, and in no other. In those three its own O, and its N except on a nitride, are crowded as its other fragments are. No other solid has a surface of its own, so the model can miss the growth of an oxide that ends a real window. The cycles ended sooner only where they repeated exactly, or were very slow to integrate. Any others are marked as still changing if their deposit varied by over 5% plus 0.005 atoms a nm² in the last 30, unless they swing. A swing's mean can depend on the time steps. The metal and each calculated compound of the film's two elements can grow, with no barrier to nucleation or to mixing, though a bare metal atom reaches a compound only through its pure solid, and one atomic layer of the earlier film can react in each cycle, or in the whole of a reactant's run by itself. Many windows rest on that depth. Si or B that nothing takes up stays adsorbed, so its dose limits itself by assumption. Bare foreign adatoms that are under 1e-20 a site name no solid, unless the face also holds islands of them, or bare carbon chains.", "crowding": "A fragment's binding weakens as in DFT's layers of it, or of one with the same two or more atoms other than H, and steeply beyond the densest, which a small cell can make too sharp for a large ligand. Any other, and NH3, is raised by the layer's spreading pressure times its van der Waals footprint, and if it's volatile by at most its binding. Any attraction in DFT's layers is left out, unless single atoms gather into islands. A gas with a calculated vapour pressure counts as volatile above 1e-4 Pa, a sharp switch that can itself start or stop the growth. Only this cycle's own layers lend their curves, so another cycle on this face may crowd the same fragment differently. A molecule that may lie on top of the layer takes almost no room, so one that evaporates slowly can pile up past a layer. A metal complex's saddle is raised as its reactants are, and any other by the mean of its two sides. There are no hydrogen bonds between unlike species, so NH3 and H2O are hindered too much. In 5678 of our rev-vdW-DF2 calculations of a fragment or a saddle in a layer of another, made after this rule was chosen, the mean rise was 0.52 eV, and 0.80 eV by this rule, whose mean error was 0.50 eV (77% of the rises' mean size). 40% of those layers were of O, CO, Cl or F, and 75% on pure metals. A full layer can jam, since a step's products need their whole size in it, which can give a false lack of growth. Growth can be very sensitive to those sizes: making one residue 7% smaller cut one cycle's a hundredfold, and giving fragments that differ only in H their own sizes, in place of one, moved some onsets by over 200 K, in several functionals alike. The model also assumes that H crowds only H, that bare metal atoms crowd only each other, that a co-reactant's own O, N, halogen, Si, B, Al or Zn species crowd only each other (but for O beside a halide or oxide precursor), and that all the rest crowd each other. In DFT's layers those groups do crowd each other. The assumption stands in for a real layer's defects and for reactions on top of it, so the groups' amounts can add up to more than a real face holds. One further run has a single group."}, "checks_against_measurements": ["This model missed our pass mark against published processes (70% of each outcome right, and temperatures within 50 K, better than guessing their median and 75% in order). So did an earlier version, whose cases guided its changes. It ran at its own doses, on flat faces, and is fitted to no case, but wasn't built blind to any. Growth counted, self-limited or not, at any temperature that the paper tried, unless one foreign solid stayed favoured. The figures are rev-vdW-DF2's. Its new cases are too few for a pass. Of 6 processes that grew the metal, it grew it in 3, but all of those are just old cases with one more dose. In 6 that grew an oxide or a nitride, it grew no metal, but nothing else either. For 7 precursors, its temperatures of decomposition were a mean 219 K from the published ones (42% of the absolute temperature; +162 K with its sign), or 120 K (23%; +40 K) if their carbon can become graphite, against 85 K for guessing their median. Many of the published ones are only upper bounds, and one is disputed. On the old cases, which are no test of the changes, it grew the metal in 19 of the 24 that did (RPBE in 4, and rev-vdW-DF2 in 2 if every adsorbate crowds every other), and wrongly in 3 of the 11 that didn't. It was off by 78 K (16%; +58 K) in 18 lowest reported temperatures of growth, against 47 K for guessing, and by 267 K (50%; +255 K) in 8 of decomposition, or 126 K (24%; +37 K) with graphite, against 86 K. Temperatures outside 50 to 650 °C count as those ends, and without graphite 9 of the 15 precursors didn't decompose below 650 °C. Most of the processes that grew the metal burn the ligands of Ru, Rh or Ir, and none confirms the model's growth from a chloride, or of a silicide or an aluminide.", "Against the tabulated enthalpies of 26 whole reactions of 12 precursors (halides, carbonyls and RuO₄), for each molecule of precursor, the mean absolute error was 1.57 eV (47% of the mean size) in rev-vdW-DF2, 1.59 (47%) in r²SCAN+rVV10, 1.94 (57%) in optB88-vdW and 1.76 (52%) in RPBE. Every one was too far uphill in every method, so the methods' spread doesn't show this error. VASP repeated three of them in all but RPBE, and was a further 0.05 to 0.36 eV uphill (2% to 13% of the error). In rev-vdW-DF2, 93 differences between them of over 0.3 eV (5.1 on average) were 15% off, and 95% had the right sign. So rev-vdW-DF2 missed our pass mark (0.5 eV and 15%). For 3 that burn two precursors' ligands, the mean absolute error was 5.53 eV (8.9% of the mean size) in rev-vdW-DF2, 4.46 (7.1%) in r²SCAN+rVV10, 5.67 (9.1%) in optB88-vdW and 4.88 (7.8%) in RPBE. So rev-vdW-DF2 missed our pass mark (the same).", "Against 15 barriers of small molecules on Ru, Rh, Ir and NiAl, derived from measurements (three are those of functionals that match molecular beams, one of them RPBE), the mean absolute error was 0.41 eV (46% of the mean size) in rev-vdW-DF2, 0.50 (55%) in r²SCAN+rVV10, 0.35 (39%) in optB88-vdW and 0.16 (18%) in RPBE. On average rev-vdW-DF2 put the 7 from the gas 0.56 eV (77%) too low, the 5 splittings on the surface 0.29 eV (31%) too low and the 3 recombinations 0.28 eV (22%) too high. In rev-vdW-DF2, 29 differences between them of over 0.2 eV (0.87 on average) were 58% off, and 86% had the right sign. So rev-vdW-DF2 missed our pass mark (0.2 eV and 25%, with differences under 50% off and 85% right in sign). RPBE met it. Trends between faces are barely tested. No measured case had a halogen, a precursor or a large ligand, or was on Mo or a silicide.", "Against 9 binding energies of H, O and small molecules on Ru, Rh and Ir, derived from measurements, the mean absolute error was 0.33 eV (29% of the mean size) in rev-vdW-DF2, 0.49 (43%) in r²SCAN+rVV10, 0.33 (29%) in optB88-vdW and 0.29 (25%) in RPBE. In rev-vdW-DF2, all of them were too strong. RPBE's error is mostly that of NH₃ and two alkanes, which it binds too weakly or not at all. In rev-vdW-DF2, 7 differences between them of over 0.2 eV (0.61 on average) were 25% off, and 100% had the right sign. So rev-vdW-DF2 missed our pass mark (0.2 eV and 25%, with differences under 50% off and 85% right in sign). Trends between faces are barely tested. No measured case had a halogen, a precursor or a large ligand, or was on Mo or a compound."], "this_network": {"fragments": 52, "steps": {"with a saddle": 62, "with no saddle on their lowest proposed path": 5, "with an estimated top": 5, "dropped, since a fragment of theirs falls apart by itself": 2}, "layers": 8}, "how_steps_are_given": "Each functional's list is the reaction energy and the barrier (electronic, in eV), and log10 of the rate constant per second at 200, 300 and 400 °C. All are for the bare face, and count from reactants that lie apart, so crowding changes them. A rate is the constant times each reactant's coverage, and a landing's is for one site at its dose's pressure. The bonds and the prefactor are rev-vdW-DF2's, and the prefactor goes with the electronic barrier at 300 °C. The lists of fastest steps rank only scissions, chosen transfers and desorption, and not additions or most other reverse steps, which may be faster.", "cycle": {"simulation": "rev-vdW-DF2's at 400 °C", "outcome": "etching; a dose converts or removes nearly all of the main solid within reach, so the amounts may depend on that assumed depth", "route": "A closed route for one unit of film, which doesn't run at any useful rate. It's pieced together from the commonest steps in any of that simulation's cycles, with a preference for taking up a co-reactant and for ordinary by-products.", "net": {"reaction": "NbBr5(g) + Si2Cl6(g) + 11/2 H2(g) → NbSi2(s) + 5 HBr(g) + 6 HCl(g)", "electronic energy, and free energy at 200, 300 and 400 °C with each gas at 1 bar, in eV": {"rev-vdW-DF2": [6.37, 3.77, 3.25, 2.74], "r²SCAN+rVV10": [6.77, 4.18, 3.65, 3.14], "optB88-vdW": [7.3, 4.7, 4.18, 3.67], "RPBE": [5.84, 3.24, 2.72, 2.21]}, "agreement": "The functionals agree on the sign at 300 °C, where they differ by up to 1.46 eV, or 42% of its mean size.", "by_other_methods": {"about": "Enthalpy at 298 K, partly from measurement. The gases and the solid's free atoms are in each method, in Gaussians, with rev-vdW-DF2's vibrations. The atoms condense by their elements' measured enthalpies of sublimation (CRC Handbook, 2000), and a compound forms from its elements in rev-vdW-DF2. It has no spin–orbit coupling, whose lowering of a heavy atom would put deposition further downhill. No rate or simulation uses it. Against the tabulated enthalpies of 12 reductions of gaseous halides and oxides by H₂, the mean absolute error was 0.46 eV (20% of the mean size) in ωB97M-V, 0.55 (23%) in ωB97M(2) and 0.35 (15%) in CCSD(T). So ωB97M-V missed our pass mark (0.5 eV and 15%). On the 26 reactions by which the slabs' methods were checked, the mean absolute error was 0.72 eV (21% of the mean size) in ωB97M-V, 0.85 (25%) in ωB97M(2) and 0.32 (9.4%) in CCSD(T). On the 3 that burn ligands, the mean absolute error was 1.68 eV (2.7% of the mean size) in ωB97M-V, 1.68 (2.7%) in ωB97M(2) and 0.32 (2.1%) in CCSD(T) (on the 1 that gave a value). No scored case had Rh or Ir.", "enthalpy_at_25_°C_eV": {"CCSD(T)": 5.08, "ωB97M-V": 4.85, "ωB97M(2)": 5.39}}}, "doses": [{"dose": "NbBr5", "sum": "NbBr5(g) + 2 Si* → NbSi2(s) + 5 Br*", "steps": [{"step": "NbBr5(g) → NbBr5*", "rev-vdW-DF2": [-2.9, 0.0, 3.6, 3.5, 3.5], "r²SCAN+rVV10": [-2.97, 0.0, 3.6, 3.5, 3.5], "optB88-vdW": [-2.74, 0.0, 3.6, 3.5, 3.5], "RPBE": [-1.08, 0.0, 3.6, 3.5, 3.5]}, {"step": "NbBr5* → NbBr4* + Br*, with no saddle by assumption", "note": "Many starts of NbBr5* fell apart as they relaxed on the learned potential PET-MAD, so the simulation lets it split and rejoin with no saddle, beside any path that has one. DFT didn't test that.", "reaction_energy_eV": {"rev-vdW-DF2": -0.97, "r²SCAN+rVV10": -1.09, "optB88-vdW": -0.92, "RPBE": -1.0}}, {"step": "NbBr4* → NbBr3* + Br*", "rev-vdW-DF2": [-0.6, 0.13, 11.1, 11.3, 11.5], "r²SCAN+rVV10": [-0.83, 0.11, 11.3, 11.5, 11.7], "optB88-vdW": [-0.65, 0.14, 11.1, 11.3, 11.5], "RPBE": [-0.64, 0.12, 11.3, 11.5, 11.6], "bonds_at_the_saddle": "Nb–Br 3.33 Å", "log10_prefactor": 12.5}, {"step": "NbBr3* → NbBr2* + Br*", "rev-vdW-DF2": [-0.19, 0.36, 9.0, 9.7, 10.2], "r²SCAN+rVV10": [-0.04, 0.56, 6.9, 7.9, 8.6], "optB88-vdW": [-0.11, 0.38, 8.8, 9.5, 10.0], "RPBE": [0.16, 0.31, 9.6, 10.1, 10.5], "bonds_at_the_saddle": "Nb–Br 3.38 Å", "log10_prefactor": 12.8}, {"step": "NbBr2* → NbBr* + Br*", "rev-vdW-DF2": [-0.02, 0.38, 9.0, 9.7, 10.2], "r²SCAN+rVV10": [-0.15, 0.32, 9.6, 10.2, 10.6], "optB88-vdW": [-0.01, 0.38, 9.0, 9.7, 10.2], "RPBE": [-0.54, 0.0, 13.0, 13.1, 13.1], "bonds_at_the_saddle": "Nb–Br 3.42 Å", "log10_prefactor": 13.0}, {"step": "NbBr* → Nb* + Br*", "rev-vdW-DF2": [0.74, 1.02, 1.5, 3.4, 4.7], "r²SCAN+rVV10": [0.55, 1.09, 0.8, 2.8, 4.3], "optB88-vdW": [0.78, 1.05, 1.2, 3.2, 4.5], "RPBE": [0.98, 1.2, -0.4, 1.8, 3.4], "bonds_at_the_saddle": "Nb–Br 3.50 Å", "log10_prefactor": 12.4}, {"step": "Nb* → Nb(s)", "reaction_energy_eV": {"rev-vdW-DF2": -0.3, "r²SCAN+rVV10": 0.05, "optB88-vdW": -0.34, "RPBE": -0.16}}, {"step": "1/2 Nb(s) + Si* → 1/2 NbSi2(s)", "times": "2", "reaction_energy_eV": {"rev-vdW-DF2": -0.68, "r²SCAN+rVV10": -0.78, "optB88-vdW": -0.56, "RPBE": -0.66}}]}, {"dose": "Si2Cl6", "sum": "Si2Cl6(g) + 2 Br* → 2 SiBr* + 6 Cl*", "steps": [{"step": "Si2Cl6(g) → Si2Cl6*", "rev-vdW-DF2": [-0.52, 0.0, 4.7, 4.7, 4.4], "r²SCAN+rVV10": [-0.54, 0.0, 4.7, 4.7, 4.5], "optB88-vdW": [-0.67, 0.0, 4.7, 4.7, 4.6], "RPBE": [0.43, 0.43, -4.6, -3.6, -2.8]}, {"step": "Si2Cl6* → 2 SiCl3*", "note": "Its top isn't a converged saddle, but is held where a learned potential's was.", "rev-vdW-DF2": [-1.34, 0.3, 8.9, 9.5, 9.8], "r²SCAN+rVV10": [-1.13, 0.32, 8.7, 9.3, 9.7], "optB88-vdW": [-1.14, 0.35, 8.4, 9.0, 9.5], "RPBE": [-0.58, 0.64, 5.3, 6.5, 7.3], "log10_prefactor": 12.1}, {"step": "SiCl3* → SiCl2* + Cl*", "times": "2", "rev-vdW-DF2": [-0.39, 0.12, 11.2, 11.4, 11.6], "r²SCAN+rVV10": [-0.5, 0.15, 10.9, 11.1, 11.3], "optB88-vdW": [-0.38, 0.15, 10.9, 11.1, 11.3], "RPBE": [-0.44, 0.2, 10.4, 10.8, 11.0], "bonds_at_the_saddle": "Cl–Si 2.42 Å", "log10_prefactor": 12.5}, {"step": "SiCl2* + Br* → SiBrCl2*", "times": "2", "rev-vdW-DF2": [0.4, 0.56, 6.6, 7.6, 8.3], "r²SCAN+rVV10": [0.52, 0.7, 5.1, 6.4, 7.3], "optB88-vdW": [0.39, 0.55, 6.6, 7.7, 8.4], "RPBE": [0.46, 0.63, 5.8, 7.0, 7.8], "bonds_at_the_saddle": "Si–Br 3.14 Å", "log10_prefactor": 12.5}, {"step": "SiBrCl2* → SiBrCl* + Cl*", "times": "2", "rev-vdW-DF2": [-0.31, 0.2, 10.2, 10.6, 10.9], "r²SCAN+rVV10": [-0.41, 0.24, 9.9, 10.3, 10.6], "optB88-vdW": [-0.25, 0.23, 9.9, 10.3, 10.6], "RPBE": [-0.23, 0.27, 9.4, 9.9, 10.3], "bonds_at_the_saddle": "Cl–Si 2.41 Å", "log10_prefactor": 12.4}, {"step": "SiBrCl* → SiBr* + Cl*", "times": "2", "rev-vdW-DF2": [-0.91, 0.23, 10.0, 10.4, 10.7], "r²SCAN+rVV10": [-1.0, 0.3, 9.2, 9.8, 10.2], "optB88-vdW": [-0.84, 0.24, 9.9, 10.3, 10.6], "RPBE": [-0.85, 0.3, 9.2, 9.8, 10.1], "bonds_at_the_saddle": "Cl–Si 2.49 Å", "log10_prefactor": 12.4}]}, {"dose": "H2", "sum": "11/2 H2(g) + 2 SiBr* + 3 Br* + 6 Cl* → 5 HBr(g) + 6 HCl(g) + 2 Si*", "steps": [{"step": "H2(g) → H2*", "times": "11/2", "rev-vdW-DF2": [-0.23, 0.0, 5.5, 5.3, 5.2], "r²SCAN+rVV10": [-0.3, 0.0, 5.8, 5.7, 5.7], "optB88-vdW": [-0.16, 0.0, 4.9, 4.8, 4.7], "RPBE": [-0.02, 0.0, 3.3, 3.5, 3.6]}, {"step": "SiBr* → Br* + Si*", "times": "2", "note": "Its lowest proposed path had no saddle. Any further barrier is the height of a pose on that path over the lowest one.", "rev-vdW-DF2": [-0.17, 0.52, 7.1, 8.0, 8.7], "r²SCAN+rVV10": [-0.18, 0.72, 4.9, 6.3, 7.2], "optB88-vdW": [-0.22, 0.55, 6.8, 7.8, 8.5], "RPBE": [-0.07, 0.74, 4.8, 6.1, 7.1], "log10_prefactor": 12.6}, {"step": "H2* → 2 H*", "times": "11/2", "note": "Its top is the highest of several saddles.", "rev-vdW-DF2": [-0.68, 0.67, 6.6, 7.8, 8.7], "r²SCAN+rVV10": [-0.78, 0.73, 6.0, 7.3, 8.3], "optB88-vdW": [-0.68, 0.63, 7.0, 8.2, 9.1], "RPBE": [-0.61, 0.65, 6.8, 8.0, 8.9], "bonds_at_the_saddle": "H–H 0.77 Å", "log10_prefactor": 13.7}, {"step": "Br* + H* → HBr*", "times": "5", "rev-vdW-DF2": [1.76, 1.86, -5.9, -2.4, 0.0], "r²SCAN+rVV10": [1.94, 2.03, -7.7, -3.9, -1.3], "optB88-vdW": [1.72, 1.83, -5.6, -2.2, 0.2], "RPBE": [1.49, 1.62, -3.4, -0.4, 1.7], "bonds_at_the_saddle": "Br–H 1.50 Å", "log10_prefactor": 13.9}, {"step": "HBr* → HBr(g)", "times": "5", "rev-vdW-DF2": [0.26, 0.26, 11.9, 12.3, 12.5], "r²SCAN+rVV10": [0.28, 0.28, 11.8, 12.2, 12.4], "optB88-vdW": [0.3, 0.3, 11.6, 12.0, 12.3], "RPBE": [-0.04, 0.0, 13.0, 13.1, 13.1], "log10_prefactor": 14.6}, {"step": "Cl* + H* → HCl*", "times": "6", "rev-vdW-DF2": [1.67, 1.72, -4.6, -1.4, 0.9], "r²SCAN+rVV10": [1.86, 1.88, -6.3, -2.8, -0.3], "optB88-vdW": [1.62, 1.7, -4.4, -1.2, 1.0], "RPBE": [1.36, 1.48, -2.0, 0.8, 2.7], "bonds_at_the_saddle": "Cl–H 1.36 Å", "log10_prefactor": 13.7}, {"step": "HCl* → HCl(g)", "times": "6", "rev-vdW-DF2": [0.23, 0.23, 11.8, 12.1, 12.3], "r²SCAN+rVV10": [0.23, 0.23, 11.9, 12.1, 12.3], "optB88-vdW": [0.27, 0.27, 11.4, 11.8, 12.0], "RPBE": [-0.02, 0.0, 13.0, 13.1, 13.1], "log10_prefactor": 14.1}]}]}, "competing_reactions": {"fastest_steps_of_each_reactant_and_ligand": {"NbBr5*": [{"step": "NbBr5* → NbBr4* + Br*, with no saddle by assumption", "values": "as above"}, {"step": "NbBr5* → NbBr4* + Br*", "rev-vdW-DF2": [-0.97, 0.13, 11.3, 11.5, 11.7], "r²SCAN+rVV10": [-1.09, 0.11, 11.5, 11.7, 11.9], "optB88-vdW": [-0.92, 0.13, 11.3, 11.6, 11.7], "RPBE": [-1.0, 0.12, 11.5, 11.7, 11.8], "bonds_at_the_saddle": "Nb–Br 3.16 Å", "log10_prefactor": 12.7}, {"step": "NbBr5* + Si* → NbBr4* + SiBr*", "note": "In DFT further bonds parted beyond its top.", "rev-vdW-DF2": [-0.81, 0.44, 8.2, 9.0, 9.6], "r²SCAN+rVV10": [-0.91, 0.48, 7.8, 8.7, 9.3], "optB88-vdW": [-0.7, 0.51, 7.4, 8.3, 9.0], "RPBE": [-0.93, 0.52, 7.4, 8.3, 9.0], "bonds_at_the_saddle": "Nb–Br 3.48 Å, Br–Si 3.39 Å", "log10_prefactor": 12.9}, {"step": "NbBr5* → NbBr5(g)", "rev-vdW-DF2": [2.9, 2.9, -11.9, -6.7, -3.1], "r²SCAN+rVV10": [2.97, 2.97, -12.7, -7.4, -3.7], "optB88-vdW": [2.74, 2.74, -10.2, -5.3, -1.9], "RPBE": [1.08, 1.08, 7.4, 9.2, 10.5], "log10_prefactor": 18.7}], "Si2Cl6*": [{"step": "Si2Cl6* → Si2Cl6(g)", "rev-vdW-DF2": [0.52, 0.52, 12.1, 12.9, 13.1], "r²SCAN+rVV10": [0.54, 0.54, 11.9, 12.7, 13.1], "optB88-vdW": [0.67, 0.67, 10.5, 11.6, 12.3], "RPBE": [-0.43, 0.0, 13.0, 13.1, 13.1], "log10_prefactor": 17.5}, {"step": "Si2Cl6* → SiCl2SiCl3* + Cl*", "rev-vdW-DF2": [-1.35, 0.29, 9.2, 9.7, 10.1], "r²SCAN+rVV10": [-1.31, 0.4, 7.9, 8.7, 9.2], "optB88-vdW": [-1.23, 0.33, 8.7, 9.3, 9.7], "RPBE": [-0.79, 0.71, 4.7, 6.0, 6.9], "bonds_at_the_saddle": "Si–Cl 2.21 Å", "log10_prefactor": 12.2}, {"step": "Si2Cl6* → 2 SiCl3*", "values": "as above"}], "H2*": [{"step": "H2* → H2(g)", "rev-vdW-DF2": [0.23, 0.23, 13.0, 13.1, 13.1], "r²SCAN+rVV10": [0.3, 0.3, 12.4, 12.8, 13.1], "optB88-vdW": [0.16, 0.16, 13.0, 13.1, 13.1], "RPBE": [0.02, 0.02, 13.0, 13.1, 13.1], "log10_prefactor": 15.1}, {"step": "H2* → 2 H*", "values": "as above"}, {"step": "H2* + Br* → HBr* + H*", "rev-vdW-DF2": [1.09, 1.46, -1.4, 1.1, 3.0], "r²SCAN+rVV10": [1.16, 1.52, -2.1, 0.6, 2.5], "optB88-vdW": [1.04, 1.44, -1.2, 1.3, 3.1], "RPBE": [0.88, 1.45, -1.3, 1.3, 3.1], "bonds_at_the_saddle": "H–H 1.31 Å, H–Br 1.55 Å", "log10_prefactor": 14.0}]}, "the_precursor_alone": {"about": "One dose and purge of the precursor on the clean face at 400 °C, in rev-vdW-DF2's simulation.", "gases_given_off_less_taken_up_per_nm2": {"NbBr4(g)": 230, "NbBr5(g)": -230, "Br2(g)": 87, "SiBr2(g)": 6.0, "SiBr4(g)": 4.0, "Br(g)": 0.072}, "left_on_each_nm2": {"Br*": 6.5}, "doubt": "For its gases to leave at 400 °C, the model's crowding has to weaken their binding: Br2's by at least 1.8 eV. On a real face they may stay, or react in another way.", "one_of_its_routes": "NbBr5(g) → NbBr4(g) + 1/2 Br2(g)", "steps": [{"step": "NbBr5(g) → NbBr5*", "values": "as above"}, {"step": "NbBr5* → NbBr4* + Br*, with no saddle by assumption", "values": "as above"}, {"step": "NbBr4* → NbBr4(g)", "rev-vdW-DF2": [3.36, 3.36, -16.3, -10.3, -6.1], "r²SCAN+rVV10": [3.32, 3.32, -15.8, -9.9, -5.7], "optB88-vdW": [3.16, 3.16, -14.2, -8.5, -4.6], "RPBE": [1.64, 1.64, 2.0, 4.8, 6.8], "log10_prefactor": 19.3}, {"step": "2 Br* → Br2(g)", "times": "1/2", "note": "No minimum was found for Br2*, whose pieces stand for it.", "rev-vdW-DF2": [4.04, 4.04, -26.6, -19.3, -14.2], "r²SCAN+rVV10": [4.4, 4.4, -30.5, -22.5, -16.9], "optB88-vdW": [4.01, 4.01, -26.3, -19.0, -13.9], "RPBE": [3.23, 3.23, -18.0, -12.2, -8.1], "log10_prefactor": 16.2}]}, "by_thermodynamics": {"about": "Each reactant's most favourable overall reaction by itself or with the film, whatever its rate, among the calculated solids and this network's gases, by rev-vdW-DF2's free energy at 300 °C.", "NbBr5": {"reaction": "1.321 NbSi2(s) + NbBr5(g) → 0.4643 Nb5Si3(s) + 5/4 SiBr4(g)", "electronic energy, and free energy at 200, 300 and 400 °C with each gas at 1 bar, in eV": {"rev-vdW-DF2": [-0.17, -0.28, -0.3, -0.32], "r²SCAN+rVV10": [-0.36, -0.48, -0.5, -0.52], "optB88-vdW": [-0.18, -0.3, -0.32, -0.34], "RPBE": [-0.28, -0.39, -0.41, -0.43]}, "agreement": "The functionals agree on the sign at 300 °C, where they differ by up to 0.20 eV, or 52% of its mean size."}, "Si2Cl6": {"reaction": "Si2Cl6(g) → 1/2 Si(s) + 3/2 SiCl4(g)", "electronic energy, and free energy at 200, 300 and 400 °C with each gas at 1 bar, in eV": {"rev-vdW-DF2": [-0.11, -0.37, -0.41, -0.46], "r²SCAN+rVV10": [-0.16, -0.42, -0.46, -0.51], "optB88-vdW": [-0.07, -0.33, -0.38, -0.42], "RPBE": [-0.11, -0.38, -0.42, -0.47]}, "agreement": "The functionals agree on the sign at 300 °C, where they differ by up to 0.08 eV, or 19% of its mean size."}, "H2": "none"}, "decomposition_in_the_gas": {"method": "Single points in Gaussian bases in our DFT code, on PBE0-D3(BJ) structures, for the single steps that a search with the learned potential OrbMol-v2 found likeliest. Saddles have transition-state theory's rates, and bonds that break without one a ceiling, from rejoining at every collision. The rates are for 10 Pa of the vapour in 100 Pa of N2, and are forward ones alone, so less is lost where the products rejoin. Surfaces, chains and routes of several steps aren't counted, and can be far faster. Against 5 measured rates of silanes' and aluminium alkyls' eliminations at high pressure, the rates were off by a mean factor of 18.1 in ωB97M-V, 19.8 in PBE0-D3(BJ) and 86.0 in r²SCAN-D4. As free-energy barriers, in ωB97M-V, 8 differences between them of over 0.2 eV (0.68 on average) were 29% off, and 100% had the right sign. So ωB97M-V missed our pass mark (tenfold, with differences under 50% off and 85% right in sign). No transition metal's rate was checked, nor the slowing at low pressure. These rates aren't in the simulation.", "NbBr5": {"fastest_at_400_°C": "NbBr5 → NbBr4 + Br", "doubts": ["Some of these results are doubtful; see the notes after them."], "log10 of a ceiling on the calculated channels' forward rate per second at 200, 300 and 400 °C": {"ωB97M-V": [-3.3, -0.5, 1.4], "PBE0-D3(BJ)": [-6.2, -2.6, -0.3], "r²SCAN-D4": [-8.3, -4.1, -1.5], "ωB97M(2)": [-6.5, -2.8, -0.4], "CCSD(T)": [-5.9, -2.4, -0.1]}, "notes_on_the_results": {"doubts": ["ωB97M-V's energy of NbBr5 → NbBr4 + Br is 27 kJ/mol below CCSD(T)'s 224 (both electronic), so the main value is unsure."]}}, "Si2Cl6": {"fastest_at_400_°C": "Si2Cl6 → SiCl4 + SiCl2", "log10 of the calculated channels' forward rate per second at 200, 300 and 400 °C": {"ωB97M-V": [-7.2, -3.5, -1.0], "PBE0-D3(BJ)": [-7.7, -3.9, -1.3], "r²SCAN-D4": [-7.7, -4.0, -1.3], "ωB97M(2)": [-8.3, -4.4, -1.7], "CCSD(T)": [-8.8, -4.8, -2.1]}}, "H2": {"fastest_at_400_°C": "H2 → 2 H", "log10 of a ceiling on the calculated channels' forward rate per second at 200, 300 and 400 °C": {"ωB97M-V": [-39.8, -31.6, -25.8], "PBE0-D3(BJ)": [-38.0, -30.1, -24.5], "r²SCAN-D4": [-39.4, -31.3, -25.6], "ωB97M(2)": [-39.8, -31.6, -25.8], "CCSD(T)": [-40.2, -31.9, -26.1]}}}}, "simulated_growth": {"about": "Simulated every 25 °C. Growth is the metal's atoms a nm² in the last cycle, and counts from 0.15. It's unlimited, as in chemical vapour deposition, if it's over 30 or if a dose of the precursor by itself still deposits over a quarter as much after 200 to 1,900 s of it, on the shared steps, which lack any traps or routes that this cycle's add. That deposit may then still be changing, by tenfold or more. What one reactant deposits otherwise is named at about that share, and etching is a net loss of the metal. Such rates assume an endless supply of gas. Self-limited growth needn't be saturated, since the cycle may clear the residues that stop a reactant by itself. A window is where growth is self-limited, the metal's share of the deposit is within 9 at.% of the film's, the precursor doesn't go on depositing with its residues, and no foreign solid is named. One is named only if it's favoured at the end of every dose (in unlimited growth, of the precursor's), among the elements and the incomplete set of compounds, nearly all binary, that were calculated. The face also has to hold over one atom a nm² of each of its foreign elements, even if only in whole ligands, so a solid may be favoured within a window too. Of several, the one that gains most for each of its atoms is named, though another may be more stable. All four functionals put every checked deposition from a halide, a carbonyl or RuO4 too far uphill, by about half of its enthalpy's mean size, so a lack of growth, or etching, may be false even where they agree.", "doubt": "NbBr4 leaves as fast as its vapour pressure in the model allows at 50 °C in rev-vdW-DF2; 50 °C in r²SCAN+rVV10; 100 to 125 °C in optB88-vdW. That rate is an upper bound, and the pressure can be several powers of ten off, so any etching, onset or end of growth there is unsure. In rev-vdW-DF2 at 200 to 400 °C a dose converts or removes nearly all of the main solid in the one layer within reach, so with a deeper reach it might go on. Near or below the simulated amounts of Br*, DFT's layers rebuild the face or react, so their saturation is unsure, and a real face may go on reacting.", "rev-vdW-DF2": {"outcomes": {"50 °C": "no growth of NbSi2", "75 to 100 °C": "no growth of NbSi2, with solid Nb3Br8 favoured", "125 to 150 °C": "etching, with solid Nb3Br8 favoured", "175 °C": "etching", "200 to 650 °C": "etching; a dose converts or removes nearly all of the main solid within reach, so the amounts may depend on that assumed depth"}, "°C": [100, 150, 200, 250, 300, 350, 400], "Nb in a cycle": [-0.053, -0.45, -2.3, -5.0, -5.0, -5.0, -5.0], "Si in a cycle": [-0.1, -0.9, -4.5, -10, -10, -10, -10], "Nb from the precursor alone": [0, "etches all within reach", "etches all within reach", "etches all within reach", "etches all within reach", "etches all within reach", "etches all within reach"], "still_changing_in_the_last_cycle": "150 °C", "at_100_°C_where_the_cycles_give_no_growth": {"left_on_each_nm2": {"Br*": 6.9, "SiBr3*": 2.8, "H*": 2.0, "NbCl*": 0.29}}}, "r²SCAN+rVV10": {"outcomes": {"50 to 150 °C": "no growth of NbSi2, with solid Nb3Br8 favoured", "175 to 225 °C": "etching", "250 to 650 °C": "etching; a dose converts or removes nearly all of the main solid within reach, so the amounts may depend on that assumed depth"}, "°C": [100, 150, 200, 250, 300, 350, 400], "Nb in a cycle": [-0.0082, -0.079, -0.87, -4.5, -5.0, -5.0, -5.0], "Si in a cycle": [-0.016, -0.16, -1.7, -9.0, -10, -10, -10], "Nb from the precursor alone": [0, -0.063, "etches all within reach", "etches all within reach", "etches all within reach", "etches all within reach", "etches all within reach"], "still_changing_in_the_last_cycle": "125 to 150 °C", "at_150_°C_where_the_cycles_give_no_growth": {"left_on_each_nm2": {"Br*": 7.0, "NbCl*": 4.3, "H*": 2.2, "Cl*": 0.31}}}, "optB88-vdW": {"outcomes": {"50 to 100 °C": "no growth of NbSi2", "125 °C": "no growth of NbSi2, with solid Nb3Br8 favoured", "150 °C": "etching, with solid Nb3Br8 favoured", "175 °C": "etching", "200 to 650 °C": "etching; a dose converts or removes nearly all of the main solid within reach, so the amounts may depend on that assumed depth"}, "°C": [100, 150, 200, 250, 300, 350, 400], "Nb in a cycle": [0, -0.28, -2.7, -4.9, -5.0, -5.0, -5.0], "Si in a cycle": [-0.039, -0.56, -5.4, -9.9, -10, -10, -10], "Nb from the precursor alone": [0, "etches all within reach", "etches all within reach", "etches all within reach", "etches all within reach", "etches all within reach", "etches all within reach"], "still_changing_in_the_last_cycle": "125 °C", "where_the_film_loses_almost_only_Si,_which_can't_last": "100 °C", "at_125_°C_where_the_cycles_give_no_growth": {"left_on_each_nm2": {"Br*": 6.5, "H*": 2.0, "NbCl*": 1.7, "NbCl3*": 1.6}}}, "RPBE": {"outcomes": {"50 to 100 °C": "no growth of NbSi2", "125 to 150 °C": "etching", "175 to 650 °C": "etching; a dose converts or removes nearly all of the main solid within reach, so the amounts may depend on that assumed depth"}, "°C": [100, 150, 200, 250, 300, 350, 400], "Nb in a cycle": [-0.14, -1.3, -4.1, -5.0, -5.0, -5.0, -5.0], "Si in a cycle": [-0.29, -2.7, -8.3, -10, -10, -10, -10], "Nb from the precursor alone": ["etches all within reach", "etches all within reach", "etches all within reach", "etches all within reach", "etches all within reach", "etches all within reach", "etches all within reach"], "at_100_°C_where_the_cycles_give_no_growth": {"left_on_each_nm2": {"SiBr*": 6.3, "Br*": 5.3, "H*": 0.074}}}, "rev-vdW-DF2, if every adsorbate crowds every other": {"50 °C": "no growth of NbSi2", "75 to 175 °C": "no growth of NbSi2, with solid Nb3Br8 favoured", "200 to 250 °C": "etching", "275 to 650 °C": "etching; a dose converts or removes nearly all of the main solid within reach, so the amounts may depend on that assumed depth"}, "rev-vdW-DF2, if a metal atom can join or leave the film with one halogen, as at a kink": {"50 to 75 °C": "no growth of NbSi2", "100 to 125 °C": "etching", "150 to 650 °C": "etching; a dose converts or removes nearly all of the main solid within reach, so the amounts may depend on that assumed depth"}}, "one_simulated_cycle": {"about": "Cycle 6 of rev-vdW-DF2's simulation at 400 °C, on each nm². Only the largest amounts are given.", "doses": [{"dose": "NbBr5", "gases_given_off_less_taken_up": {"NbBr4(g)": 230, "NbBr5(g)": -230, "Br2(g)": 87, "SiBr2(g)": 7.1, "SiBr4(g)": 3.7, "Br(g)": 0.072}, "left_after_its_purge": {"Br*": 6.5, "Cl*": 0.42}, "change_in_solids": {"NbSi2(s)": -5.0}}, {"dose": "Si2Cl6", "gases_given_off_less_taken_up": {"Si2Cl6(g)": -0.64, "SiBr2(g)": 0.42, "SiCl2(g)": 0.084}, "left_after_its_purge": {"Br*": 5.2, "Cl*": 4.0, "SiBr*": 0.46, "Si*": 0.19, "SiCl*": 0.12}, "change_in_solids": {}}, {"dose": "H2", "gases_given_off_less_taken_up": {"HCl(g)": 3.6, "H2(g)": -3.0, "HBr(g)": 2.4}, "left_after_its_purge": {"Br*": 3.3, "Si*": 0.76, "Cl*": 0.42}, "change_in_solids": {}}]}, "simulated_window_up_to_400_°C": {"rev-vdW-DF2": "none", "r²SCAN+rVV10": "none", "optB88-vdW": "none", "RPBE": "none", "agreement": "No functional has one.", "rev-vdW-DF2, if every adsorbate crowds every other": "none", "rev-vdW-DF2, if a metal atom can join or leave the film with one halogen, as at a kink": "none"}}